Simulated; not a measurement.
{"formula": "LaPtIn2", "space_group": "Cmcm", "property": "optical response and colour of a metal", "method": {"name": "r²SCAN", "program": "dft", "known_error": "In our tests on 21 metals, its reflectance near 633 nm missed the measured one by 4 percentage points in the median, but by 19 to 28 in copper, TiN and AuAl₂, and in an earlier test by 38 in VN."}, "notes": ["The spectrum is that of independent particles, without local fields or spin–orbit coupling. The free electrons' damping isn't calculated, but taken as 0.1 eV. The transitions between bands are smeared by 0.1 eV, and their lifetimes, which would smooth peaks and dips, are left out.", "A reflectance is a flat surface's at normal incidence, and the colour is that of its mirror reflection in daylight. They and ε are means over polarisations. The film is free-standing and has that mean ε, and the sunlight is AM1.5G. The sphere is far smaller than the wavelength, and a value for a range is a mean over photon energy.", "r²SCAN misplaces the f levels of La, so the transitions from or to them are unreliable.", "The lowest plasmon is taken as the first energy at which ε₁ rises through zero with an ε₂ under 2, or under 5 if that zero is sharp. The strongest peak of energy loss can lie far higher. Over 8 eV ε₁ often grazes zero, so the plasmon can be many eV wide, and another zero could have counted. Its energy hasn't been tested against measurement."], "structure": {"cell": {"a": 4.588, "b": 10.911, "c": 7.603}, "sites": [["La", "4c", 0, 0.0736, 0.25], ["Pt", "4c", 0, 0.7889, 0.25], ["In", "8f", 0, 0.3583, 0.052]], "relaxed_in": "r²SCAN", "starting_structure": "a calculated one from the Alexandria database"}, "values": {"unscreened_plasma_energy_of_free_electrons_eV": 3.43, "least_unscreened_plasma_energy_over_polarisations_eV": 3.14, "polarisation_of_plasmon_and_onset": "along a", "lowest_plasmon_eV": 12.25, "interband_onset_eV": null, "reflectance_percent": {"450 nm": 54, "550 nm": 56, "633 nm": 56, "650 nm": 55}, "permittivity_at_633_nm": {"ε1": 1.8, "ε2": 24}, "interband_ε2": {"0.5 eV": 35, "0.75 eV": 32, "1 eV": 26, "1.25 eV": 27, "1.5 eV": 26, "2 eV": 24, "3 eV": 11, "5 eV": 8.3}, "colour_CIELAB": {"L*": 80, "a*": -1, "b*": 2, "C*": 2}, "sunlight_absorbed_by_an_opaque_piece_percent": 44, "daylight_through_a_10_nm_film_percent": 21, "width_of_hyperbolic_range_eV": 0.0, "absorption_of_a_small_sphere_in_water_um2_per_um3": {"400 to 700 nm": 16, "700 to 1350 nm": 4.9}, "mean_interband_ε2_from_800_to_2500_nm": 29}, "ground_state": {"method": "r²SCAN", "program": "dft", "energy_above_hull_meV_per_atom": 4, "magnetic_order": "none"}, "notes_on_the_results": {"notes": ["The free electrons' plasma energy is 3.43 eV (3.9 along a, 3.2 along b and 3.1 along c). The plasmon is given for light polarised along a, where the crystal conducts best. That polarisation's ε₁ first rises through zero at 1.11 eV, but with an ε₂ of 19 that is too damped to count as a plasmon. The lowest zero that is sharp, or has little loss, is the plasmon at 12.25 eV.", "For light polarised along a, the ε₂ of the transitions between bands is already over 1 at 0.3 eV, the lowest energy that is looked at, so no onset is given. A clear window, in which it stays under 1 just above the plasmon, is looked for only where the plasmon lies under 5 eV.", "At 633 nm, depending on the polarisation, it reflects 55% along a, 59% along b and 53% along c, a contrast of 6 points.", "The absorption of a small sphere of it in water has no strong, clear peak between 0.5 and 5 eV, but rises to 63 μm² per μm³ by 5 eV. The sphere's plasmon needs ε₁ near −3.5 and a small ε₂.", "From 3.09 eV to 4.44 eV, ε₁ is negative for one polarisation and positive for another, and that is the widest of several such stretches. But to count as hyperbolic it has to be larger in size than ε₂ in both, and no such range is 0.05 eV wide. Within that stretch it comes nearest at 3.56 eV, where ε is 2.8 + 7.8i along a, −3.1 + 8.9i along b and −2.4 + 12i along c."]}, "run_times": {"this_property": ["r²SCAN single point with independent-particle optics (8 atoms, 320 k-points, 80-point k-mesh for the optics, 144 bands, k·p interpolation between the k-points): 98 s on 4 vCPUs (AMD EPYC)."]}}